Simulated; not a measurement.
{"reaction": "Sr(dmamp)2 → Sr(dmamp) + dmamp", "what": "Loss of dmamp from bis(1-dimethylamino-2-methyl-2-propoxo)strontium as a radical, in the gas", "ligands": {"dmamp": "1-dimethylamino-2-methyl-2-propoxo"}, "about": "Each species is calculated as one uncharged molecule in vacuum, in its lowest form found, whatever its form in a real solid, liquid or vapour. Molecules are chosen to fill series, and some have never been made.", "series": ["Loss of dmamp from M(dmamp)2 as a radical, in the gas", "Loss of X from SrX2 as a radical, in the gas"], "method": {"program": "The DFT code, in Gaussian basis sets, with all electrons and scalar relativity (X2C).", "structures": "Shapes, conformers and spins were searched with the learned potential OrbMol-v2. The lowest few of each spin were then relaxed in PBE0-D3(BJ), which also gave the harmonic vibrations. That used x2c-TZVPPall on C and H, and the energies' basis on other atoms.", "energies": "Single points on those structures, each with a search for lower electronic states, in x2c-TZVPPall (quadruple zeta from K on) with added diffuse functions, and with no counterpoise correction. Open shells are unrestricted, and so is a singlet where that lowers it. Each species has the spin that is lowest in ωB97M-V, which is the main method. ωB97M(2) is a double hybrid.", "thermal_terms": "An ideal gas at 1 bar, of rigid rotors with PBE0-D3(BJ)'s unscaled harmonic vibrations. The entropy of modes under about 100 cm⁻¹ is damped by Grimme's formula. Only one conformer counts, so entropies and free energies of floppy molecules are rough. All the methods share these terms, and the spin–orbit shift.", "charges_and_bond_orders": "Intrinsic charges and spin populations come from the DFT code's own form of intrinsic atomic orbitals, and bond orders are Wiberg–Mayer indices in similar orbitals.", "spin_orbit_coupling": "Its shift is that of self-consistent two-component PBE0, in a triple-zeta basis with spin–orbit core potentials on heavy atoms. A light degenerate radical has its first-order lowering instead, and a free F, Cl or Br atom has its hydride's shift plus that lowering (an atom's from the DFT code's built-in PBE atom)."}, "check_against_measurements": "This reaction counts as unchecked, as the check had too few cases like it. On 36 measured main-group bond enthalpies (nearly all to H, halogens or alkyls, and none of them to Ga or In), ωB97M-V is off by a mean of 10 kJ/mol (3.1%), and passes the marks that were set beforehand.", "check_of_the_search": "Of 139 random reactions that were searched again, with 2.5 times the effort and other random starts, 0 of 263 species and 2 of 32 saddles came out over 4 kJ/mol lower. The largest fall in a barrier was 41 kJ/mol (13%). The reaction enthalpies moved by a mean of 0.1 kJ/mol (0.04%). That leaves out 1 whose repeat hadn't ended.", "products_less_reactants": {"enthalpy_at_298_K_kJ_per_mol": {"ωB97M-V": 438.4, "PBE0-D3(BJ)": 399.7, "r²SCAN-D4": 386.8, "ωB97M(2)": 428.0}, "agreement": "The 4 values agree on its sign. They span 52 kJ/mol, or 12% of ωB97M-V's.", "no_value": {"CCSD(T)": "A run failed, or lacked memory."}, "its_parts_kJ_per_mol": {"ωB97M-V electronic energy": 445.6, "spin–orbit shift": 0.0, "PBE0-D3(BJ) zero-point energy": -6.5, "heating to 298 K": -0.8}, "PBE0-D3(BJ)_entropy_at_298_K_J_per_mol_K": 213, "ωB97M-V_Gibbs_energy_at_1_bar_kJ_per_mol": {"298 K": 375, "500 K": 328, "700 K": 282}, "D3(BJ)_dispersion's_part_of_PBE0's_value_kJ_per_mol": 24.0}, "the_broken_bond_in_PBE0-D3(BJ)": {"ligand": "dmamp", "binds": "by 2 of its 2 possible donor atoms", "distances_Å": {"Sr–O": 2.246, "Sr–N": 2.674}, "sum_of_those_bonds'_orders": 0.36, "ligand's_intrinsic_charge_e": -0.92, "ligand's_Bader_charge_e": -0.81, "electronic_energy_to_part_the_unrelaxed_fragments_kJ_per_mol": 453, "their_relaxation_afterwards_kJ_per_mol": {"the rest": -4, "the ligand": -42}}, "ceilings_on_the_rate": {"method": "A rough ceiling, as no path was searched: the equilibrium constant, times the rate at which the two products would rejoin if every collision of hard spheres 5 Å across did so, and at most kT/h. A barrier to rejoining, a change of spin or the need to line up makes the real rate lower, perhaps by powers of ten. It's the forward rate alone, in the high-pressure limit, so a small molecule at a reactor's pressure can be far slower, and a surface far faster. The rates aren't checked against measurements, and an error of 10 kJ/mol changes one 8-fold at 300 °C. The methods share their entropies, whose error can be tenfold too, and isn't in the spread.", "200 °C": {"log10_of_the_rate_per_s": {"ωB97M-V": -27.3, "PBE0-D3(BJ)": -23.0, "r²SCAN-D4": -21.6, "ωB97M(2)": -26.1}, "spread_across_methods_in_powers_of_ten": 5.7, "in_ωB97M-V": {"set_by": "the products' parting", "ΔH_kJ_per_mol": 436, "log10_of_the_prefactor_of_exp(−ΔH/RT)_per_s": 20.9}}, "300 °C": {"log10_of_the_rate_per_s": {"ωB97M-V": -18.8, "PBE0-D3(BJ)": -15.3, "r²SCAN-D4": -14.1, "ωB97M(2)": -17.8}, "spread_across_methods_in_powers_of_ten": 4.7, "in_ωB97M-V": {"set_by": "the products' parting", "ΔH_kJ_per_mol": 435, "log10_of_the_prefactor_of_exp(−ΔH/RT)_per_s": 20.9}}, "400 °C": {"log10_of_the_rate_per_s": {"ωB97M-V": -12.8, "PBE0-D3(BJ)": -9.8, "r²SCAN-D4": -8.8, "ωB97M(2)": -12.0}, "spread_across_methods_in_powers_of_ten": 4.0, "in_ωB97M-V": {"set_by": "the products' parting", "ΔH_kJ_per_mol": 434, "log10_of_the_prefactor_of_exp(−ΔH/RT)_per_s": 20.9}}}, "species": [{"species": "Sr(dmamp)2", "name": "bis(1-dimethylamino-2-methyl-2-propoxo)strontium", "formula": "C12H28N2O2Sr", "spin": "singlet", "starts_relaxed": {"by the learned potential": 32, "by DFT, until clearly higher": 3}, "in_PBE0-D3(BJ)": {"bonds_to_the_centre": [{"ligand": "dmamp", "count": 2, "binds": "by 2 of its 2 possible donor atoms", "distances_Å": {"Sr–O": 2.246, "Sr–N": 2.674}, "sum_of_those_bonds'_orders": 0.36, "ligand's_intrinsic_charge_e": -0.92}], "angles_degrees": {"N–Sr–N": [125], "N–Sr–O": [68, 93], "O–Sr–O": [139]}, "centre's_charge_e": {"intrinsic": 1.84, "Bader": 1.61}, "dipole_moment_D": 2.76, "highest_filled_level_eV": -5.7, "orbital_gap_eV": 4.87, "zero_point_energy_kJ_per_mol": 1042.1, "entropy_at_298_K_J_per_mol_K": 647, "strongest_harmonic_infrared_bands_[cm⁻¹,km/mol]": [[1025, 129], [1183, 151], [1242, 218], [2979, 305], [3117, 106]], "atoms_Å": "Sr 0.000 0.000 0.000; O 1.189 1.894 0.198; C 1.039 2.943 1.068; C 2.357 3.231 1.799; C 0.653 4.230 0.322; C 0.006 2.577 2.177; N -1.089 1.700 1.753; C -2.074 2.378 0.923; C -1.754 1.119 2.906; H 2.710 2.321 2.291; H 2.257 4.019 2.551; H 3.113 3.538 1.074; H 1.459 4.482 -0.369; H -0.254 4.106 -0.268; H 0.506 5.074 1.002; H -0.397 3.483 2.661; H 0.549 2.023 2.949; H -2.526 3.234 1.447; H -1.606 2.745 0.013; H -2.856 1.672 0.641; H -1.035 0.571 3.519; H -2.531 0.429 2.573; H -2.225 1.883 3.544; O -1.999 -0.665 -0.780; C -2.432 -0.828 -2.070; C -3.018 -2.233 -2.269; C -3.545 0.173 -2.413; C -1.228 -0.725 -3.058; N -0.167 0.204 -2.660; C -0.543 1.601 -2.820; C 1.046 -0.054 -3.417; H -3.897 -2.350 -1.633; H -2.282 -2.983 -1.972; H -3.313 -2.423 -3.306; H -4.393 -0.016 -1.751; H -3.233 1.204 -2.254; H -3.888 0.074 -3.446; H -1.571 -0.498 -4.081; H -0.760 -1.714 -3.095; H -1.400 1.831 -2.192; H 0.287 2.237 -2.506; H -0.808 1.834 -3.863; H 0.906 0.109 -4.497; H 1.841 0.611 -3.073; H 1.365 -1.088 -3.275"}}, {"species": "Sr(dmamp)", "name": "(1-dimethylamino-2-methyl-2-propoxo)strontium", "formula": "C6H14NOSr", "spin": "doublet", "⟨S²⟩_in_ωB97M-V": 0.75, "starts_relaxed": {"by the learned potential": 24, "by DFT, until clearly higher": 1}, "in_PBE0-D3(BJ)": {"bonds_to_the_centre": [{"ligand": "dmamp", "count": 1, "binds": "by 2 of its 2 possible donor atoms", "distances_Å": {"Sr–O": 2.162, "Sr–N": 2.697}, "sum_of_those_bonds'_orders": 0.39, "ligand's_intrinsic_charge_e": -0.97}], "angles_degrees": {"N–Sr–O": [67]}, "centre's_charge_e": {"intrinsic": 0.97, "Bader": 0.83}, "centre's_intrinsic_spin_population": 0.94, "dipole_moment_D": 3.02, "highest_filled_level_eV": -3.24, "orbital_gap_eV": 1.9, "zero_point_energy_kJ_per_mol": 521.5, "entropy_at_298_K_J_per_mol_K": 449, "strongest_harmonic_infrared_bands_[cm⁻¹,km/mol]": [[1028, 64], [1185, 58], [1242, 92], [1495, 54], [2988, 152]], "atoms_Å": "Sr 0.000 0.000 0.000; O -0.055 -2.021 -0.766; C 0.934 -2.961 -0.963; C 0.986 -3.404 -2.429; C 0.656 -4.208 -0.118; C 2.293 -2.389 -0.471; N 2.451 -0.936 -0.625; C 3.603 -0.483 0.140; C 2.596 -0.529 -2.014; H 1.166 -2.571 -3.108; H 1.760 -4.157 -2.598; H 0.020 -3.837 -2.693; H 0.540 -3.927 0.930; H -0.274 -4.670 -0.451; H 1.458 -4.948 -0.197; H 2.361 -2.582 0.603; H 3.140 -2.912 -0.944; H 3.697 0.602 0.063; H 3.477 -0.744 1.192; H 4.539 -0.936 -0.217; H 1.677 -0.727 -2.564; H 3.419 -1.061 -2.514; H 2.804 0.542 -2.061"}}, {"species": "dmamp", "name": "1-dimethylamino-2-methyl-2-propoxyl radical", "formula": "C6H14NO", "smiles": "CN(C)CC(C)(C)[O]", "spin": "doublet", "⟨S²⟩_in_ωB97M-V": 0.758}], "run_times": ["search over shapes, conformers and spins, with the learned potential OrbMol-v2, 3 runs (22 to 45 atoms): 70 to 407 s each on 4 vCPUs (AMD EPYC).", "PBE0-D3(BJ) relaxations and vibrations, in the DFT code (45 atoms): 986 s on 16 vCPUs (AMD EPYC).", "single points in four functionals, with PBE0's charges and bond orders, in the DFT code (45 atoms): 377 s on 16 vCPUs (AMD EPYC).", "PBE0-D3(BJ) relaxations and vibrations, in the DFT code, 2 runs (22 to 23 atoms): 129 to 507 s each on 8 vCPUs (AMD EPYC, Intel Xeon).", "single points in four functionals, with PBE0's charges and bond orders, in the DFT code, 2 runs (22 to 23 atoms): 93 to 792 s each on 8 vCPUs (AMD EPYC).", "PBE0 single points without and with spin–orbit coupling, in the DFT code (45 atoms): 49 s on 16 vCPUs (AMD EPYC).", "CCSD(T), not tried on CPUs once it had given no value on a GPU: 2 s on 4 vCPUs (AMD EPYC).", "PBE0 single points without and with spin–orbit coupling, in the DFT code, 2 runs (22 to 23 atoms): 184 to 206 s each on 8 vCPUs (Intel Xeon).", "CCSD(T) in a triple-zeta basis, and MP2 in a quadruple-zeta one, in the DFT code (23 atoms): 100 s on one H200.", "CCSD(T) in a triple-zeta basis, and MP2 in a quadruple-zeta one, in the DFT code, in which at least one calculation stopped for want of memory (22 atoms): 692 s on 16 vCPUs (AMD EPYC).", "CCSD(T) in a triple-zeta basis, and MP2 in a quadruple-zeta one, in the DFT code (22 atoms): 1,587 s on 32 vCPUs (AMD EPYC).", "PBE0-D3(BJ) single points of the two unrelaxed fragments, in the DFT code (23 atoms): 22 s on 16 vCPUs (AMD EPYC)."]}